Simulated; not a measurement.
{"property": "binding of a point defect to a dislocation", "host": "SiC", "host_structure": "zinc-blende", "dislocation": "90° Shockley partial", "burgers_vector": "1/6⟨112⟩, 1.78 Å long", "line": "⟨110⟩", "glide_plane": "{111}", "core": "C core", "form": "glide set, with the double-period reconstruction", "defect": "interstitial He", "series": ["Interstitials at the 90° Shockley partial (C core; double period) in 3C-SiC, by defect", "Interstitial He at the dislocations of 3C-SiC, by dislocation"], "definition": "The defect's energy in the perfect crystal less that at its best place found at the core, each over the same cell without it, so that a positive value means attraction. The defect is defined by the atoms added and removed, and may take any shape. The main value has the Fermi level at the middle of each method's own gap, and on each side the charge that HSE06 makes stable there, among those found. The cores' own bands keep their filling.", "cell": "A periodic cell of 576 atoms, 12.3 Å long along the line, has two straight dislocations of opposite sign, joined by a ribbon of intrinsic stacking fault. Each lies 15 Å from the nearest other, and the cell was strained to cancel its mean stress, except along the line. The two cores are chemically unlike. One dislocation takes the defect.", "method": "Plane-wave PAW DFT in our DFT code, at 0 K, with no vibrations or spin–orbit coupling. Every run has a cutoff of 330 eV (the middle of its fade, and below the program's default for many elements) and Gaussian smearing of 0.01 eV. r²SCAN relaxed the structures, at its own lattice. The values in HSE06 and a dielectric-dependent r²SCAN hybrid (15.3% exact exchange, which is 1/ε∞ in r²SCAN) are single points on those. Each supercell's energy follows our DFT code's search for lower electronic states, magnetic ones included. The reference is a perfect supercell of 576 atoms with the same length along the line. Forces are under 0.02 eV/Å, at the k-point (¼, ¼, ¼). Charged cells have Kumagai and Oba's correction, with r²SCAN's static permittivity (a mean of 9.8), and the two cells are aligned by the potential at the atoms farthest from the cores. A charge counts only where our own test finds its carriers bound to the defect, and not spread through the cell or along a core. A carrier that only a hybrid's own relaxation would trap is missed.", "search": "At the core the learned potential PET-MAD made 96 relaxations, from unlike hollows and other places and from random leaps. At each charge of the main search another learned potential relaxed 76 starts. DFT relaxed 7 structures: the lowest of those, and at other charges its own lowest and some with a bond opened. The perfect crystal was searched likewise, with 4 in DFT.", "known_errors": "This kind of calculation missed its small check against measurements. In Si, r²SCAN binds neutral O 44% and neutral B 90% more strongly than measured, and neutral Au 53% more weakly, though measurements average over sites. A weaker check of sites, mostly against images of nitride alloys, passed with 9 of 10: in eight cases in GaN, AlN and diamond (four from one experiment) r²SCAN puts the solute on the observed side of the core, as its size alone would, and in GaN it picks the dislocation that gathers more Al, but not the one that gathers more Mg. Binding energies in other hosts, and the charge levels, are unchecked. In 15 repeats, a cell with 1.8 times the atoms changed r²SCAN's binding by 0.025 eV (3%) on average, and by up to 0.08 eV (20%) for a charged dopant in GaAs. In 5, a longer line changed it by 0.016 eV (1%) on average. In 29 random cases, two searches from different seeds, one twice as wide and neither with exchanges of atoms, gave main values within 0.05 eV in 25. For a vacancy and an interstitial in SiC they differed by 0.6 and 0.7 eV (19 and 66%). In 6 cases the energy at some charge differed by over 0.1 eV, so the other charges and the levels are less sure. On 67 bindings in 14 semiconductors, r²SCAN in VASP differed by 0.024 eV (2%) on average, and at most by 0.18 eV (43%), for Cu in InP. That leaves out five in which VASP ended in another spin state, and those in which it gave no value. In 58 tests of r²SCAN, PBEsol and RPBE on small cells, these settings gave forces within 0.5% of those at 600 eV with the default cores.", "charge": {"at_the_core": 0, "in_the_perfect_crystal": 0}, "binding_energy_eV": {"r²SCAN": 1.19, "HSE06": 1.15, "dielectric-dependent r²SCAN hybrid": 1.18}, "agreement": "All find attraction. They span 0.04 eV, or 3% of their mean size.", "by_charge": {"+2": {"r²SCAN at the core": "leaves holes in a band", "r²SCAN in the perfect crystal": "leaves holes in a band"}, "0": {"r²SCAN at the core": "4 Si + 6 C at 2.07–2.50 Å, 0.0 μB", "r²SCAN in the perfect crystal": "4 Si + 6 C at 1.94–2.20 Å, 0.0 μB", "binding_eV": {"r²SCAN": 1.19, "HSE06": 1.15}}, "−2": {"r²SCAN at the core": "leaves electrons in a band", "r²SCAN in the perfect crystal": "leaves electrons in a band"}}, "charge_levels": {"about": "Transitions between the charges that count, in eV above the perfect crystal's valence edge, so with no shallow, hydrogen-like ones. HSE06 has only the charges that r²SCAN makes stable in or near its gap, at the core or in the crystal. The core's are given only within the window in which the clean core stays neutral, as judged by the clean array's bands and by opening a bond to trap two carriers.", "r²SCAN": {"crystal's_gap": 1.72, "in_the_perfect_crystal": "none found", "window": [0.52, 1.72], "at_the_core": "none found", "binding_eV_with_the_Fermi_level_at_the_window's_ends": [1.19, 1.19]}, "HSE06": {"crystal's_gap": 2.23, "in_the_perfect_crystal": "none found", "window": [0.55, 2.23], "at_the_core": "none found", "binding_eV_with_the_Fermi_level_at_the_window's_ends": [1.15, 1.15]}}, "by_place": {"about": "r²SCAN's binding at each unlike place that it relaxed, with the charge 0 there and in the perfect crystal.", "columns": ["x from the core's middle (Å)", "y", "the clean site's volume (% over the crystal's)", "nearest atoms", "binding (eV)"], "rows": [[1.1, 1.2, 3.8, "4 Si + 6 C at 2.07–2.50 Å", 1.19], [-1.0, 1.0, 2.3, "4 Si + 5 C at 1.98–2.34 Å", 0.92], [1.3, -0.8, -0.9, "3 Si + 4 C at 1.87–2.30 Å", 0.76], [3.9, 1.5, 2.4, "3 Si + 6 C at 1.94–2.39 Å", 0.6]]}, "structures_in_r²SCAN": {"about": "Of the main states. Atoms are given in Å from the guest, with z along the line, and at the core y normal to {111}. The crystal's nearest neighbours are 1.89 Å apart. An interstitial's clean site is the six nearest atoms of the clean cell. A Löwdin charge depends on its basis, and suits only a comparison of the two places.", "clean_core": {"period_ang": 6.16, "in_6.16_ang_of_line": {"rings_of_3_4_5_or_7_atoms": {"5": 4, "7": 8}, "atoms_without_their_four_usual_neighbours": {"C bonded to 1 C and 3 Si": 4}}, "shortest_and_longest_bonds_ang": {"Si–C": [1.82, 2.01], "C–C": [1.68, 1.69]}, "least_and_greatest_bond_angle_deg": [92, 136]}, "at_the_core": {"ang_from_the_core's_middle": 1.7, "side": "away from the extra half-plane (stretched)", "clean_site's_Voronoi_volume_percent_over_the_crystal's": 3.8, "electron's_potential_energy_at_the_clean_site_over_the_far_atoms'_eV": -0.32, "nearest_atoms": "4 Si + 6 C at 2.07–2.50 Å", "host_atoms_that_moved_over_0.3_bonds": 0, "Lowdin_charge_e": 0.1, "moment_added_to_the_cell_muB": 0.0, "atoms": ["He 0.00 0.00 0.00", "Si 1.98 -0.61 0.00", "Si -1.63 -0.63 -1.13", "Si -0.51 -0.62 2.01", "C -1.14 1.27 -1.35", "C 1.78 1.31 0.08", "C -1.68 -1.37 0.77", "C 1.25 -1.24 1.58", "C -0.93 1.28 1.76", "C 1.12 -1.36 -1.66", "Si 0.79 1.88 -1.44", "Si 0.86 1.95 1.66", "Si -1.97 1.90 0.20", "C -0.43 -1.35 -2.36"]}, "in_the_perfect_crystal": {"nearest_atoms": "4 Si + 6 C at 1.94–2.20 Å", "host_atoms_that_moved_over_0.3_bonds": 0, "Lowdin_charge_e": 0.14, "moment_added_to_the_cell_muB": 0.0, "relaxation_volume_from_the_cell's_pressure_ang3": 3.9, "atoms": ["He 0.00 0.00 0.00", "Si 0.92 -0.65 1.59", "Si -1.83 -0.65 0.00", "Si 0.92 -0.65 -1.59", "Si 0.00 1.94 0.00", "C 0.90 1.27 1.55", "C -0.90 -1.27 1.55", "C -0.90 -1.27 -1.55", "C -1.79 1.27 0.00", "C 0.90 1.27 -1.55", "C 1.79 -1.27 0.00"]}}, "run_times": ["r²SCAN relaxation of the host alone in the dipole's cell, with a search for lower electronic states, in our DFT code (576 atoms): 19 s on one H100.", "a search of a defect's sites and shapes, with the learned potential PET-MAD, 2 runs (576 atoms): 343 to 560 s each on 16 vCPUs (AMD EPYC, Intel Xeon).", "r²SCAN relaxation of the defect in the dipole's cell, with a search for lower electronic states, in our DFT code, 7 runs (577 atoms): 18 to 71 s each on one H100.", "relaxations with a learned potential, and not DFT, 6 runs (577 atoms): 6 to 20 s each on one shared H100.", "HSE06 single point of the defect in the dipole's cell, with a search for lower electronic states, in our DFT code (577 atoms): 30 s on one H100.", "HSE06 single point of the host alone in the dipole's cell, with a search for lower electronic states, in our DFT code (576 atoms): 29 s on one H100.", "r²SCAN relaxation of carriers that the clean core traps, in the dipole's cell, with a search for lower electronic states, in our DFT code, 2 runs (576 atoms): 24 to 63 s each on one H100.", "dielectric-dependent r²SCAN hybrid single point of the defect in the dipole's cell, with a search for lower electronic states, in our DFT code (577 atoms): 40 s on one H100.", "dielectric-dependent r²SCAN hybrid single point of the host alone in the dipole's cell, with a search for lower electronic states, in our DFT code (576 atoms): 43 s on one H100.", "r²SCAN relaxation of the host alone in the perfect supercell, with a search for lower electronic states, in our DFT code (576 atoms): 245 s on 16 vCPUs (AMD EPYC).", "r²SCAN relaxation of the defect in the perfect supercell, with a search for lower electronic states, in our DFT code, 4 runs (577 atoms): 17 to 24 s each on one H100.", "HSE06 single point of the defect in the perfect supercell, with a search for lower electronic states, in our DFT code (577 atoms): 29 s on one H100.", "HSE06 single point of the host alone in the perfect supercell, with a search for lower electronic states, in our DFT code (576 atoms): 29 s on one H200.", "dielectric-dependent r²SCAN hybrid single point of the defect in the perfect supercell, with a search for lower electronic states, in our DFT code (577 atoms): 39 s on one H100.", "dielectric-dependent r²SCAN hybrid single point of the host alone in the perfect supercell, with a search for lower electronic states, in our DFT code (576 atoms): 36 s on one H200."]}